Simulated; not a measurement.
{"formula": "CaTiTeO6", "space_group": "P312", "property": "point defect", "of": {"defect": "Nb on Ti's site"}, "method": {"name": "r²SCAN supercell at one k-point, searched from several starting structures in PBEsol, relaxed in VASP, given its energies by single points in our DFT code, corrected for its size, and set against HSE06's band edges", "program": "VASP 6.6.1 for the supercells' structures, with our DFT code for their energies, our DFT code for the band edges and the permittivity, and pydefect 0.10.1 for the correction", "known_error": "Twenty donors' levels were 0.15 eV from measured ones on average, but the seven deeper than 0.1 eV were 0.4 off and the worst 1.4; formation energies were 0.5 eV off for Schottky and Frenkel pairs, nearly all in halides, and a like calculation of neutral oxygen vacancies was 0.8 eV off. All those tests but the oxygen vacancies' had VASP's energies for the supercells, and not our DFT code's. The cells weren't relaxed again in our DFT code, which would usually change the energies only slightly."}, "notes": ["Charges from +1 to −1 were calculated, in a supercell of 72 atoms whose images lie 10.0 Å apart. There, at one mean-value k-point, away from Γ, VASP relaxed ten defect structures with PBEsol, and then, with r²SCAN, the best at each charge that the defect held. A relaxation stops, often at its first step in the second functional, once it is predicted to gain under 4 meV more in the first or 8 meV in the second, and that gain is counted. One that runs out of steps may have up to 50 meV left. The size correction (after Kumagai and Oba) uses a static permittivity of 9.3 to 15.8 by axis.", "Where Nb has a partly filled d or f shell, its levels are less sure, since r²SCAN misplaces such a shell.", "Each charge's spin was chosen at a k-point that splits degenerate levels, and in PBEsol unless another came close there, so a higher one may be the true one. Only the nearest neighbours are listed, so longer bonds may be left out. In such a compound of Ti, HSE06's gap may be too wide as well as too narrow, and the levels' depths err with it. The edges' error also passes into the formation energies of charged states, and of those with a shallow or localised carrier.", "The remaining notes are on the crystal's structure and ground state.", "In a wide-gap oxide of Ti, V, Nb, Ta, Mo or W, the gap in r²SCAN is typically 0 to 15% below the measured edge of absorption, by our tests."], "caution": "Some of these results are doubtful; see the notes after them.", "values": {"host_band_gap_eV": 4.29, "stable_charges": null, "transition_levels": [{"charges": "+1/0", "above_valence_band_eV": null, "below_conduction_band_eV": null}, {"charges": "0/-1", "above_valence_band_eV": null, "below_conduction_band_eV": null}], "formation_energy_with_fermi_level_at_valence_band_top_eV": {"+1": -2.14, "0": null, "-1": 5.15}, "formation_energy_with_fermi_level_in_mid_gap_eV": 0.01, "growth_for_these_energies": {"favours_the_defect": "most", "chemical_potentials_from_elements_at_0_K_eV": {"Nb": -7.6, "Ti": -7.94}, "in_equilibrium_with": ["O₂ gas at 1000 K and 1 bar", "solid CaNb₂O₆ from the Materials Project", "solid CaTe₂O₅ from the Materials Project"]}, "unpaired_electrons": {"+1": 0, "0": 1, "-1": 0}}, "structure": {"cell": {"a": 5.16, "c": 5.007}, "sites": [["Ca", "1a", 0, 0, 0], ["Ti", "1d", "1/3", "2/3", 0.5], ["Te", "1f", "2/3", "1/3", 0.5], ["O", "6l", 0.3758, 0.0061, 0.7131]], "relaxed_in": "r²SCAN", "starting_structure": "a calculated one, made by putting other elements into a structure from the Materials Project or the Crystallography Open Database and relaxing it with the learned potential PET-OMat"}, "ground_state": {"method": "r²SCAN", "program": "our DFT code", "energy_above_hull_meV_per_atom": 0, "magnetic_order": "none"}, "notes_on_the_results": {"notes": ["Aligned by the mean electrostatic potential, HSE06's valence-band top lies 0.78 eV below r²SCAN's, and its conduction-band bottom 0.46 eV above r²SCAN's, whose gap is 3.06 eV with the supercell's settings. These values leave out spin–orbit coupling, which hardly changes the ground state's gap. Unless it is said below, a deep level stays put while those edges move, so its depth changes by that edge's shift.", "The formation energies and levels are from single points in our DFT code with r²SCAN, at the same k-point, on the structures that VASP relaxed: the perfect cell's and the defect's at charges of +1, 0 and −1, and also as the trapped electron distorts it. The elements' energies are our DFT code's too, as the chemical potentials are. The structures, the spins, the orbitals that decide which states count and the relaxation that follows a capture are VASP's. So are r²SCAN's own gap and band edges above.", "The charges' crossing (+1/−1) lies 3.65 eV above the valence-band top.", "At a charge of +1, it has 6 O at 2.01 Å, where Ti had 6 O at 1.97 Å. At a charge of −1, it has 6 O at 1.88 to 2.11 Å, where Ti had 6 O at 1.97 Å. At a charge of 0 the defect has the localised electron. 28% of its orbital is on one Nb, with 17% on one Te and 17% in all on two Ti, up to 5.1 Å away. The Nb's 6 bonds to O, of 2.01 Å, change by between −0.05 and +0.06 Å.", "The following capture's numbers are only for information, and aren't settled, since the energy of one of its two charges isn't. At a charge of 0 the defect can capture a hole from the valence-band top, which frees 3.43 eV. The atoms then move, by 1.2 amu^½ Å in mass-weighted distance, and give 0.90 eV to phonons, so the emission peaks at 2.53 eV. Of that relaxation, 0.35 eV is the correction for the cell's size, mostly for the ions' polarisation beyond it. The motion and its forces are only those within the cell. By the forces that set off that motion, the phonons' mean energy is 72 meV, and so the Huang–Rhys factor is 12. That makes the band 0.60 eV wide at half its height in the cold, and 0.64 eV at 300 K. The two states' parabolas cross 1.8 eV up, which is the classical barrier to capture without light. Any error in HSE06's gap passes into these energies.", "At a charge of 0 the electron is loosely trapped. In our tests such ones came out up to 1.1 eV deeper than in HSE06, so that charge's energy and levels aren't settled.", "These numbers aren't settled, and are only for information. The charges that came out stable are +1, 0 and −1. With the Fermi level at the valence-band top, the formation energy came out at 1.29 eV at a charge of 0. A localised carrier's energy is from an orbital of the distorted cell without it, and moves with its band edge from r²SCAN to HSE06. Counted from the valence-band top, the runs put the level (+1/0) at 3.43 eV and the level (0/−1) at 3.87 eV.", "O₂ is taken as no richer than at 1000 K and 1 bar, and all else is at 0 K. With the Fermi level less than 2.14 eV above the valence-band top its energy is below zero, so it would form until it had pushed the Fermi level back."]}, "run_times": {"this_property": ["Our DFT code, r²SCAN single point (9 atoms, 96 k-points): 6 s on 4 vCPUs (AMD EPYC).", "Our DFT code, HSE06 single point with band energies (9 atoms, 4×4×4 k-mesh, bands at 2 k-points): 20 s on 16 vCPUs (AMD EPYC).", "Our DFT code, r²SCAN single point with band energies (9 atoms, 6×6×6 k-mesh, bands at 4 k-points): 8 s on 4 vCPUs (AMD EPYC).", "Our DFT code, r²SCAN DFPT Γ-point phonons, permittivity and Born charges with their ground state (9 atoms, 96 k-points, further k-points of its own for the field's response): 18 s on 16 vCPUs (AMD EPYC).", "pydefect, finite-size charge corrections, 14 runs: 2 to 4 s each on 4 vCPUs, summing to 33 s.", "Our DFT code, r²SCAN single point, 5 runs (72 atoms, 1 k-point): from 26 s to 56 s (both of those: charged cell) on 4 vCPUs (Intel Xeon), summing to 3.7 min.", "Our DFT code, r²SCAN single point with band energies (9 atoms, 6×6×6 k-mesh, bands at 18 k-points): 12 s on 4 vCPUs (Intel Xeon).", "Its runs, timed or not, include those on the perfect crystal, and any on an element, but not those behind its hull of competing phases."]}}